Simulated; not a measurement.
{"series": "A molecule breaks one of a surface atom's bonds (the etchant: NF₃; the proton's relay: none; the atom's end groups: F₃; the atom's bonds to the solid: 1; the earlier steps: 2 × HF; the kind of bond: one to the solid)", "what_changes": "the surface and its site", "about": "These values are gathered from the members' own records, and the series may have further members that aren't given here. A pair of members is compared in the methods that have both. The methods disagree on it if two put it in opposite orders, each by more than any stated margin, and it's otherwise too close to tell if one is within that margin. Signs are counted likewise. A percentage is null where the mean size is within the margin. Agreement between methods doesn't show that they're right.", "quantities": [{"quantity": "the adsorption energy, in eV", "methods_and_checks": [{"for": ["amorphous SiO₂ with 4.1 F per nm²; site 1; (*O)SiF₃; bond to *O (a back bond)"], "about": "Plane-wave PAW DFT on slabs in VASP 6.6.1, with no zero-point terms. A learned potential proposed the structures, r²SCAN+rVV10 converged them, and any other method is a single point on those. Where 17 saddles from the same search were set against experiments, mostly for small molecules on silicon and metals, r²SCAN+rVV10's energy from the gas was off by 0.38 eV on average (70% of their mean size), and too low in 16. Against seven measured activation energies of eliminations from silanes, halodisilanes and germanes in the gas, r²SCAN+rVV10 with zero-point terms was off by 0.18 eV on average (8%), and missed our mark on the changes between like reactions (0.28 eV off, or about 100% of their mean size). On those molecules ωB97M-V (7%) and CCSD(T) (5%) met our marks. The highest step of one atom's removal didn't predict the measured activation energies of eight whole etches of Si and SiO₂, and missed our mark. Three of those, all by halogens or their atoms, had a stage for which no path to a stable product was found, and the other five were off by 0.8 eV on average (about 80%). These checks, and any counts of repeated searches, are from calculations in our DFT code, another code. The quickest 26 of 28 steps that were searched afresh in both codes had the same sort of outcome, though in one a search found only a part of the path. Their r²SCAN+rVV10 barriers and other energies differed by a mean 0.018 eV (under 2%), and by at most 0.05 eV but for two reaction energies (0.13 and 0.28 eV), whose searches probably found different products. The other 2 weren't compared. RPBE has no dispersion term, so can put a state that dispersion binds, as it does a large adsorbed molecule, far too high. The methods' agreement is therefore also counted without it."}, {"for": ["α-cristobalite SiO₂(101) with 4.9 F per nm²; site 1; (*O)SiF₃; bond to *O (a back bond)"], "about": "Plane-wave PAW DFT on slabs in VASP 6.6.1, with no zero-point terms. A learned potential proposed the structures, r²SCAN+rVV10 converged them, and any other method is a single point on those. Where 17 saddles from the same search were set against experiments, mostly for small molecules on silicon and metals, r²SCAN+rVV10's energy from the gas was off by 0.38 eV on average (70% of their mean size), and too low in 16. Against seven measured activation energies of eliminations from silanes, halodisilanes and germanes in the gas, r²SCAN+rVV10 with zero-point terms was off by 0.18 eV on average (8%), and missed our mark on the changes between like reactions (0.28 eV off, or about 100% of their mean size). On those molecules ωB97M-V (7%) and CCSD(T) (5%) met our marks. The highest step of one atom's removal didn't predict the measured activation energies of eight whole etches of Si and SiO₂, and missed our mark. Three of those, all by halogens or their atoms, had a stage for which no path to a stable product was found, and the other five were off by 0.8 eV on average (about 80%). These checks, and any counts of repeated searches, are from calculations in our DFT code, another code. The quickest 26 of 28 steps that were searched afresh in both codes had the same sort of outcome, though in one a search found only a part of the path. Their r²SCAN+rVV10 barriers and other energies differed by a mean 0.018 eV (under 2%), and by at most 0.05 eV but for two reaction energies (0.13 and 0.28 eV), whose searches probably found different products. The other 2 weren't compared. RPBE has no dispersion term, so can put a state that dispersion binds, as it does a large adsorbed molecule, far too high. The methods' agreement is therefore also counted without it. A value “on a cluster” is a hybrid's on the slab, corrected to the named method on a cluster that is cut from it, and so isn't independent of that hybrid's."}], "members": [{"member": "amorphous SiO₂ with 4.1 F per nm²; site 1; (*O)SiF₃; bond to *O (a back bond)", "note": "Its own record lists a doubt.", "r²SCAN+rVV10": -0.31, "HSE06-D3(BJ)": -0.17, "rev-vdW-DF2": -0.21, "RPBE": 0.28}, {"member": "α-cristobalite SiO₂(101) with 4.9 F per nm²; site 1; (*O)SiF₃; bond to *O (a back bond)", "note": "Its own record lists a doubt.", "r²SCAN+rVV10": -0.23, "CCSD(T) on a cluster": -0.12, "HSE06-D3(BJ)": -0.12, "rev-vdW-DF2": -0.15, "RPBE": 0.19, "ωB97M-V on a cluster": -0.12}], "agreement": {"margin": 0.03, "all methods but RPBE and CCSD(T) on a cluster and ωB97M-V on a cluster": {"on_each_member's_sign": {"agree": 2, "disagree": 0}, "on_each_pair's_order": {"agree": 1, "disagree": 0}}, "all methods": {"on_each_member's_sign": {"agree": 0, "disagree": 2}, "on_each_pair's_order": {"agree": 0, "disagree": 1}}, "HSE06-D3(BJ) against r²SCAN+rVV10": {"on_each_member's_sign": {"agree": 2, "disagree": 0}, "on_each_pair's_order": {"agree": 1, "disagree": 0}, "mean_difference": 0.125, "mean_absolute_difference_as_percent_of_the_mean_size": 46.3, "mean_absolute_difference_in_changes_between_members_as_percent_of_their_mean_size": 37.5}, "rev-vdW-DF2 against r²SCAN+rVV10": {"on_each_member's_sign": {"agree": 2, "disagree": 0}, "on_each_pair's_order": {"agree": 1, "disagree": 0}, "mean_difference": 0.09, "mean_absolute_difference_as_percent_of_the_mean_size": 33.3, "mean_absolute_difference_in_changes_between_members_as_percent_of_their_mean_size": 25.0}, "RPBE against r²SCAN+rVV10": {"on_each_member's_sign": {"agree": 0, "disagree": 2}, "on_each_pair's_order": {"agree": 0, "disagree": 1}, "mean_difference": 0.505, "mean_absolute_difference_as_percent_of_the_mean_size": 187.0, "mean_absolute_difference_in_changes_between_members_as_percent_of_their_mean_size": 212.5}}}, {"quantity": "the reaction energy, in eV", "methods_and_checks": [{"for": ["amorphous SiO₂ with 4.1 F per nm²; site 1; (*O)SiF₃; bond to *O (a back bond)"], "about": "Plane-wave PAW DFT on slabs in VASP 6.6.1, with no zero-point terms. A learned potential proposed the structures, r²SCAN+rVV10 converged them, and any other method is a single point on those. Where 17 saddles from the same search were set against experiments, mostly for small molecules on silicon and metals, r²SCAN+rVV10's energy from the gas was off by 0.38 eV on average (70% of their mean size), and too low in 16. Against seven measured activation energies of eliminations from silanes, halodisilanes and germanes in the gas, r²SCAN+rVV10 with zero-point terms was off by 0.18 eV on average (8%), and missed our mark on the changes between like reactions (0.28 eV off, or about 100% of their mean size). On those molecules ωB97M-V (7%) and CCSD(T) (5%) met our marks. The highest step of one atom's removal didn't predict the measured activation energies of eight whole etches of Si and SiO₂, and missed our mark. Three of those, all by halogens or their atoms, had a stage for which no path to a stable product was found, and the other five were off by 0.8 eV on average (about 80%). These checks, and any counts of repeated searches, are from calculations in our DFT code, another code. The quickest 26 of 28 steps that were searched afresh in both codes had the same sort of outcome, though in one a search found only a part of the path. Their r²SCAN+rVV10 barriers and other energies differed by a mean 0.018 eV (under 2%), and by at most 0.05 eV but for two reaction energies (0.13 and 0.28 eV), whose searches probably found different products. The other 2 weren't compared. RPBE has no dispersion term, so can put a state that dispersion binds, as it does a large adsorbed molecule, far too high. The methods' agreement is therefore also counted without it."}, {"for": ["α-cristobalite SiO₂(101) with 4.9 F per nm²; site 1; (*O)SiF₃; bond to *O (a back bond)"], "about": "Plane-wave PAW DFT on slabs in VASP 6.6.1, with no zero-point terms. A learned potential proposed the structures, r²SCAN+rVV10 converged them, and any other method is a single point on those. Where 17 saddles from the same search were set against experiments, mostly for small molecules on silicon and metals, r²SCAN+rVV10's energy from the gas was off by 0.38 eV on average (70% of their mean size), and too low in 16. Against seven measured activation energies of eliminations from silanes, halodisilanes and germanes in the gas, r²SCAN+rVV10 with zero-point terms was off by 0.18 eV on average (8%), and missed our mark on the changes between like reactions (0.28 eV off, or about 100% of their mean size). On those molecules ωB97M-V (7%) and CCSD(T) (5%) met our marks. The highest step of one atom's removal didn't predict the measured activation energies of eight whole etches of Si and SiO₂, and missed our mark. Three of those, all by halogens or their atoms, had a stage for which no path to a stable product was found, and the other five were off by 0.8 eV on average (about 80%). These checks, and any counts of repeated searches, are from calculations in our DFT code, another code. The quickest 26 of 28 steps that were searched afresh in both codes had the same sort of outcome, though in one a search found only a part of the path. Their r²SCAN+rVV10 barriers and other energies differed by a mean 0.018 eV (under 2%), and by at most 0.05 eV but for two reaction energies (0.13 and 0.28 eV), whose searches probably found different products. The other 2 weren't compared. RPBE has no dispersion term, so can put a state that dispersion binds, as it does a large adsorbed molecule, far too high. The methods' agreement is therefore also counted without it. A value “on a cluster” is a hybrid's on the slab, corrected to the named method on a cluster that is cut from it, and so isn't independent of that hybrid's."}], "members": [{"member": "amorphous SiO₂ with 4.1 F per nm²; site 1; (*O)SiF₃; bond to *O (a back bond)", "note": "Its own record lists a doubt.", "r²SCAN+rVV10": -0.32, "HSE06-D3(BJ)": -0.23, "rev-vdW-DF2": -0.41, "RPBE": -0.61}, {"member": "α-cristobalite SiO₂(101) with 4.9 F per nm²; site 1; (*O)SiF₃; bond to *O (a back bond)", "note": "Its own record lists a doubt. It's to the lowest product found. The path's own is -0.24 eV in r²SCAN+rVV10.", "r²SCAN+rVV10": -0.33, "HSE06-D3(BJ)": -0.23, "rev-vdW-DF2": -0.37, "RPBE": -0.43}], "agreement": {"margin": 0.03, "all methods but RPBE": {"on_each_member's_sign": {"agree": 2, "disagree": 0}, "on_each_pair's_order": {"agree": 0, "disagree": 0, "too_close_to_tell": 1}}, "all methods": {"on_each_member's_sign": {"agree": 2, "disagree": 0}, "on_each_pair's_order": {"agree": 0, "disagree": 0, "too_close_to_tell": 1}}, "HSE06-D3(BJ) against r²SCAN+rVV10": {"on_each_member's_sign": {"agree": 2, "disagree": 0}, "on_each_pair's_order": {"agree": 0, "disagree": 0, "too_close_to_tell": 1}, "mean_difference": 0.095, "mean_absolute_difference_as_percent_of_the_mean_size": 29.2, "mean_absolute_difference_in_changes_between_members_as_percent_of_their_mean_size": null}, "rev-vdW-DF2 against r²SCAN+rVV10": {"on_each_member's_sign": {"agree": 2, "disagree": 0}, "on_each_pair's_order": {"agree": 0, "disagree": 0, "too_close_to_tell": 1}, "mean_difference": -0.065, "mean_absolute_difference_as_percent_of_the_mean_size": 20.0, "mean_absolute_difference_in_changes_between_members_as_percent_of_their_mean_size": null}, "RPBE against r²SCAN+rVV10": {"on_each_member's_sign": {"agree": 2, "disagree": 0}, "on_each_pair's_order": {"agree": 0, "disagree": 0, "too_close_to_tell": 1}, "mean_difference": -0.195, "mean_absolute_difference_as_percent_of_the_mean_size": 60.0, "mean_absolute_difference_in_changes_between_members_as_percent_of_their_mean_size": null}}}]}